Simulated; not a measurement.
{"formula": "Sc9ZrIn2", "space_group": "P4/mmm", "property": "magnetic ground state among collinear orders", "method": {"name": "r²SCAN", "program": "dft", "known_error": "On metals with no moment on V to Ni or in an f shell in our tests, it told rightly whether a magnet has a net moment or is an antiferromagnet in 4 of 7, gave moments to 7 of 18 that have no magnetic order, and made weak magnets' moments several times too large. Its competing phases and elements may have used any of our builds. Put on one zero, their energies agreed within 0.13 meV per atom in nine of ten, but about one magnetic run in fifty ended in another state."}, "notes": ["The moments are spins alone, and a site's is that within a sphere whose radius is about 0.4 of its atom's shortest bond.", "A label such as Sc2 counts that element's sites, in the structure's order.", "r²SCAN can give a metal moments that are too large, or that the real one lacks, and can choose the wrong order."], "caution": "Some of these results are doubtful; see the notes after them.", "structure": {"cell": {"a": 4.561, "c": 13.605}, "sites": [["Sc", "1a", 0, 0, 0], ["Sc", "2e", 0, 0.5, 0.5], ["Sc", "2g", 0, 0, 0.3384], ["Sc", "4i", 0, 0.5, 0.1673], ["Zr", "1c", 0.5, 0.5, 0], ["In", "2h", 0.5, 0.5, 0.3347]], "relaxed_in": "r²SCAN", "starting_structure": "a calculated one from the Alexandria database"}, "values": {"magnetic_order": "antiferromagnetic", "kind_of_order_is_decided_in_this_method": false, "net_moment_μB_per_formula_unit": 0.0, "site_moments_μB": {"Sc2": [0.48, -0.48], "Sc3": [0.48, -0.48], "Sc4": [0.33, -0.33], "In": [0.04, -0.04]}, "list_of_orders": [{"order": "the ground state's order (spins opposed in none of the Sc2–Sc3 pairs at 3.17 Å, none of the Sc3–Sc3 pairs at 4.40 Å and 1/5 of the Sc4–Sc4 pairs at 4.56 Å)", "energy_meV_per_magnetic_atom": -1.6}, {"order": "parallel spins (0.4 μB on only 3/4 of the Sc)", "energy_meV_per_magnetic_atom": -1.5}, {"order": "parallel spins (0.5 μB on only half of the Sc)", "energy_meV_per_magnetic_atom": 0}]}, "ground_state": {"method": "r²SCAN", "program": "dft", "energy_above_hull_meV_per_atom": 41}, "notes_on_the_results": {"notes": ["By their coarse meshes of k-points, the list's energies can be several meV off.", "The magnetic order is undecided, since the lowest states are too close to rank with confidence. One of them has a net moment of 3.3 μB per formula unit, and the values are for another. Spins are parallel out to 4.53 Å, and opposed in 1/5 of the Sc4–Sc4 pairs at 4.56 Å and in none of the Sc2–Sc2 pairs at 4.56 Å.", "This is the lowest state found from 15 collinear starts. The list's distances and energies, per magnetic atom, are from rougher runs with fewer k-points, on the structure relaxed from parallel spins. With the full k-points, and relaxed only where that promised a gain, this state lies 1.6 meV per magnetic atom below the state that is the list's zero. Relaxing this order promised next to no gain, so its structure is the one to which the parallel start relaxed. The list leaves out further states, from +0.2 up. The atoms that count as magnetic here are 8/9 of the Sc."]}}